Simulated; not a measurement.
{"formula": "Zr2WPt", "space_group": "P4/mmm", "property": "electric field gradients and quadrupole couplings", "method": {"name": "r²SCAN", "program": "dft", "known_error": "These runs use's own PAW data, which differ from the ground state's."}, "notes": ["The gradients are for atoms at rest. Vzz is the tensor's principal value of largest size. A coupling is the size of eQVzz/h, for the isotope's tabulated quadrupole moment Q (Stone, IAEA, INDC(NDS)-0833, 2021).", "Spin–orbit coupling is left out, which can move the gradients at and beside W and Pt. In our tests it moved some heavy elements' by next to nothing, and Bi's in Bi₂Se₃ by over half.", "We haven't compared a gradient at W and Pt with measurement, so the known error doesn't cover it."], "caution": "Some of these results are doubtful; see the notes after them.", "structure": {"cell": {"a": 3.364, "c": 6.561}, "sites": [["Zr", "2g", 0, 0, 0.2457], ["W", "1c", 0.5, 0.5, 0], ["Pt", "1d", 0.5, 0.5, 0.5]], "relaxed_in": "r²SCAN", "starting_structure": "a guess, made by putting other elements into a known structure and scaling its cell"}, "values": {"sites": {"Zr": {"Vzz_1e21_V_per_m2": 2.64, "asymmetry": 0.0, "isotope": "91Zr", "quadrupole_coupling_size_MHz": 11.2, "highest_NQR_line_MHz": 3.37}, "W": {"Vzz_1e21_V_per_m2": 19.9, "asymmetry": 0.0}, "Pt": {"Vzz_1e21_V_per_m2": -26.2, "asymmetry": 0.0, "Vzz_axis": "along c"}}}, "ground_state": {"method": "r²SCAN", "program": "dft", "energy_above_hull_meV_per_atom": 149, "magnetic_order": "none"}, "notes_on_the_results": {"notes": ["By Löwdin's projections in the DFT code, Pt's d orbitals hold 8.96 electrons, and dxy + dx²−y² − (dxz + dyz)/2 − dz² is +0.07, with z along the axis of Vzz. These counts move charge from anions to cations, so they compare only between sites with like neighbours, and to about 0.03 electron. A positive imbalance makes Vzz more positive, but uneven p orbitals, which aren't counted, often outweigh it.", "The gradient at Pt is what is left of large parts that cancel.", "At Zr and W, a coarser mesh of k-points may change the gradient by up to a quarter, or by 0.04 × 10²¹ V/m² where it is small."]}, "run_times": {"this_property": ["r²SCAN single point with electric field gradients (4 atoms, 13,750 k-points): 71 s on 4 vCPUs (Intel Xeon).", "r²SCAN single point with electric field gradients on a coarser k-mesh as a check (4 atoms, 5,202 k-points): 51 s on 4 vCPUs (Intel Xeon).", "r²SCAN single point (4 atoms, 2,744 k-points): 18 s on 4 vCPUs (AMD EPYC).", "Together these used 9.3 vCPU-minutes."]}}